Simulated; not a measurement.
{"formula": "BaTe2F10", "space_group": "C2/c", "property": "phonon spectrum", "method": {"name": "harmonic phonons by finite displacements in r²SCAN+rVV10", "program": "The DFT code for the forces and phonopy 4.13 for the interpolation, with our own scripts for the force constants and sums", "known_error": "In our tests of r²SCAN on insulators without moments, the highest optical frequency at Γ, without any longitudinal shift, was typically 1.3% from the measured one (91 crystals) and the entropy at 298 K 1.2% (62), with nine in ten within about 6 and 4%, but one soft polar mode was 30% too low."}, "notes": ["The force constants are from frozen waves at 6 distinct wavevectors, on a superlattice that is at least 9 Å across.", "The LO–TO splitting is from Born charges and ε∞ found by perturbation theory with r²SCAN.", "The optical frequencies at Γ are without the shift of the longitudinal modes.", "The sums over the modes are given whether or not the crystal survives to each temperature, and leave out anharmonicity and thermal expansion.", "An instability between the calculated wavevectors could be missed, as could a weak one to a uniform strain.", "The Debye temperature is that of a Debye spectrum with the same mean frequency, and can lie far from the usual one, which rests on the sound waves.", "The dispersion's lines are in the reciprocal axes of the conventional cell, and run from Γ up to the wave that doubles the primitive cell. A point with * is interpolated, which is least sure for the lowest branches, and can make a real mode imaginary. At ζ = 0 the longitudinal modes have their shift for that direction. On a superlattice under 10 Å across, a low mode with * can be off by half or more, as one was in our test of HfVGe.", "Wavevectors q are in the reciprocal axes of the conventional cell.", "The values leave out spin–orbit coupling.", "The remaining notes are on the crystal's structure and ground state.", "The gap of a halide in r²SCAN+rVV10 is typically 25 to 35% too narrow, by our tests."], "caution": "Some of these results are doubtful; see the notes after them.", "values": {"has_imaginary_modes": false, "highest_frequency_cm-1": 628, "optical_frequencies_at_gamma_cm-1": [32, 48, 59, 62, 69, 70, 74, 79, 80, 80, 88, 93, 96, 99, 99, 101, 103, 112, 118, 119, 127, 130, 130, 132, 135, 141, 151, 166, 168, 170, 170, 180, 198, 206, 207, 220, 222, 227, 233, 235, 245, 253, 256, 275, 277, 279, 285, 333, 333, 342, 342, 346, 350, 359, 362, 397, 401, 418, 418, 426, 435, 448, 481, 492, 495, 496, 500, 504, 513, 522, 543, 583, 591, 607, 614], "highest_longitudinal_frequency_at_gamma_cm-1": 628, "frequencies_at_zone_boundary_cm-1": {"q = (1, 0, 1/2)": [26, 26, 39, 39, 46, 46, 58, 58, 68, 68, 84, 84, 86, 86, 95, 95, 100, 100, 110, 110, 116, 116, 120, 120, 130, 130, 136, 136, 143, 143, 167, 167, 169, 169, 195, 195, 198, 198, 226, 226, 231, 231, 244, 244, 254, 254, 280, 280, 286, 286, 335, 335, 345, 345, 349, 349, 362, 362, 398, 398, 423, 423, 443, 443, 464, 464, 492, 492, 504, 504, 512, 512, 533, 533, 591, 591, 623, 623], "q = (0, 0, 1/2)": [30, 30, 37, 37, 50, 50, 60, 60, 72, 72, 84, 84, 86, 86, 90, 90, 103, 103, 109, 109, 114, 114, 123, 123, 128, 128, 137, 137, 146, 146, 162, 162, 173, 173, 190, 190, 202, 202, 222, 222, 232, 232, 244, 244, 252, 252, 274, 274, 285, 285, 333, 333, 347, 347, 354, 354, 362, 362, 407, 407, 429, 429, 431, 431, 480, 480, 494, 494, 500, 500, 516, 516, 548, 548, 592, 592, 613, 613], "q = (1, 0, 0)": [36, 36, 42, 46, 50, 53, 58, 59, 64, 68, 76, 80, 86, 87, 89, 90, 102, 106, 106, 108, 114, 115, 115, 116, 127, 137, 139, 142, 144, 152, 162, 165, 167, 174, 188, 193, 201, 214, 216, 222, 228, 236, 237, 243, 255, 263, 275, 278, 286, 287, 336, 338, 340, 345, 354, 358, 358, 361, 402, 420, 423, 428, 428, 448, 456, 463, 491, 492, 498, 508, 513, 516, 527, 540, 585, 606, 614, 623], "q = (1/2, 1/2, 1/2)": [50, 52, 55, 55, 62, 63, 65, 68, 75, 78, 80, 83, 86, 93, 96, 97, 102, 102, 106, 109, 117, 119, 123, 125, 126, 130, 131, 134, 134, 137, 160, 165, 166, 170, 195, 196, 202, 205, 212, 216, 220, 225, 241, 246, 250, 253, 281, 287, 294, 297, 338, 340, 346, 348, 349, 351, 360, 362, 407, 409, 433, 436, 441, 446, 450, 453, 504, 505, 506, 511, 513, 517, 531, 540, 587, 589, 597, 602], "q = (1/2, 1/2, 0)": [50, 53, 55, 56, 56, 63, 67, 67, 72, 76, 84, 87, 91, 92, 96, 100, 103, 103, 106, 108, 114, 116, 118, 119, 127, 128, 133, 135, 140, 144, 161, 165, 166, 171, 188, 192, 205, 210, 215, 216, 217, 222, 235, 241, 254, 261, 280, 290, 292, 295, 337, 342, 346, 349, 350, 350, 357, 363, 406, 410, 429, 438, 443, 445, 451, 452, 505, 506, 506, 508, 515, 518, 520, 548, 587, 588, 597, 603]}, "dispersion_cm-1": {"(ζ, 0, 0)": {"ζ = 0": [0, 0, 0, 32, 48, 59, 63, 69, 70, 74, 79, 81, 82, 89, 96, 98, 99, 99, 101, 108, 112, 118, 119, 127, 130, 132, 135, 140, 141, 154, 166, 168, 170, 170, 180, 198, 206, 207, 220, 222, 228, 233, 235, 245, 256, 260, 277, 279, 285, 285, 333, 337, 342, 346, 350, 357, 359, 362, 401, 416, 418, 426, 429, 435, 448, 481, 492, 495, 497, 504, 513, 522, 540, 543, 583, 607, 614, 614], "ζ = 1/2*": [20, 22, 33, 42, 48, 53, 60, 64, 67, 73, 78, 79, 84, 89, 92, 94, 99, 100, 108, 109, 112, 114, 120, 122, 128, 136, 136, 141, 142, 153, 164, 167, 168, 172, 184, 196, 202, 212, 218, 222, 228, 235, 236, 245, 255, 262, 276, 277, 286, 287, 334, 337, 341, 346, 351, 357, 359, 361, 402, 417, 424, 426, 428, 439, 448, 477, 492, 492, 497, 509, 513, 514, 536, 540, 584, 606, 614, 619], "ζ = 1": [36, 36, 42, 46, 50, 53, 58, 59, 64, 68, 76, 80, 86, 87, 89, 90, 102, 106, 106, 108, 114, 115, 115, 116, 127, 137, 139, 142, 144, 152, 162, 165, 167, 174, 188, 193, 201, 214, 216, 222, 228, 236, 237, 243, 255, 263, 275, 278, 286, 287, 336, 338, 340, 345, 354, 358, 358, 361, 402, 420, 423, 428, 428, 448, 456, 463, 491, 492, 498, 508, 513, 516, 527, 540, 585, 606, 614, 623]}, "(0, ζ, 0)": {"ζ = 0": [0, 0, 0, 32, 48, 59, 62, 69, 71, 74, 80, 81, 81, 89, 93, 96, 99, 101, 103, 105, 112, 118, 119, 130, 130, 132, 134, 138, 141, 151, 166, 168, 170, 174, 180, 198, 206, 208, 220, 222, 227, 233, 236, 245, 253, 256, 275, 277, 285, 285, 333, 342, 342, 346, 348, 350, 359, 364, 397, 401, 418, 426, 435, 448, 458, 483, 492, 495, 496, 500, 513, 522, 541, 566, 591, 594, 607, 614], "ζ = 1/2*": [49, 50, 54, 57, 59, 65, 66, 68, 69, 74, 86, 88, 90, 92, 98, 99, 100, 101, 107, 111, 111, 116, 119, 123, 126, 128, 133, 136, 137, 145, 161, 165, 166, 171, 189, 191, 204, 211, 215, 217, 217, 222, 234, 241, 255, 260, 281, 288, 293, 295, 336, 342, 347, 348, 349, 351, 356, 363, 406, 410, 429, 438, 443, 447, 448, 453, 505, 505, 507, 511, 511, 518, 522, 548, 587, 588, 598, 603], "ζ = 1": [36, 36, 42, 46, 50, 53, 58, 59, 64, 68, 76, 80, 86, 87, 89, 90, 102, 106, 106, 108, 114, 115, 115, 116, 127, 137, 139, 142, 144, 152, 162, 165, 167, 174, 188, 193, 201, 214, 216, 222, 228, 236, 237, 243, 255, 263, 275, 278, 286, 287, 336, 338, 340, 345, 354, 358, 358, 361, 402, 420, 423, 428, 428, 448, 456, 463, 491, 492, 498, 508, 513, 516, 527, 540, 585, 606, 614, 623]}, "(0, 0, ζ)": {"ζ = 0": [0, 0, 0, 32, 48, 59, 63, 69, 70, 74, 79, 81, 89, 92, 96, 97, 99, 99, 101, 112, 112, 118, 119, 127, 130, 132, 135, 136, 141, 152, 166, 168, 170, 171, 180, 198, 206, 207, 220, 222, 227, 233, 235, 245, 253, 256, 275, 277, 279, 285, 333, 334, 342, 346, 350, 359, 362, 363, 401, 407, 418, 426, 435, 448, 476, 481, 492, 495, 497, 504, 513, 522, 543, 551, 583, 607, 607, 614], "ζ = 1/4*": [17, 20, 26, 35, 51, 54, 57, 67, 71, 73, 80, 83, 88, 91, 92, 94, 99, 103, 105, 109, 116, 118, 119, 126, 130, 130, 135, 136, 141, 150, 163, 165, 172, 172, 183, 198, 199, 208, 221, 222, 229, 233, 238, 248, 250, 256, 274, 277, 280, 286, 333, 334, 344, 349, 350, 358, 362, 363, 404, 408, 420, 428, 434, 442, 478, 481, 493, 495, 497, 503, 514, 519, 545, 550, 586, 600, 611, 614], "ζ = 1/2": [30, 30, 37, 37, 50, 50, 60, 60, 72, 72, 84, 84, 86, 86, 90, 90, 103, 103, 109, 109, 114, 114, 123, 123, 128, 128, 137, 137, 146, 146, 162, 162, 173, 173, 190, 190, 202, 202, 222, 222, 232, 232, 244, 244, 252, 252, 274, 274, 285, 285, 333, 333, 347, 347, 354, 354, 362, 362, 407, 407, 429, 429, 431, 431, 480, 480, 494, 494, 500, 500, 516, 516, 548, 548, 592, 592, 613, 613]}}, "density_of_states": {"bin_width_cm-1": 40, "percent_of_modes": [2, 11, 15, 10, 8, 8, 5, 4, 8, 2, 6, 4, 8, 3, 3, 2]}, "mean_frequency_cm-1": 257, "mean_frequency_by_element_cm-1": {"Ba": 95, "Te": 192, "F": 286}, "debye_temperature_of_the_mean_frequency_K": 493, "widest_gap_cm-1": 36, "branch_groups": [{"branches": 46, "range_cm-1": [0, 263], "kinetic_energy_percent": {"F": 69, "Te": 18, "Ba": 13}}, {"branches": 4, "range_cm-1": [273, 297], "kinetic_energy_percent": {"F": 78, "Te": 22}}, {"branches": 8, "range_cm-1": [333, 364], "kinetic_energy_percent": {"F": 89, "Te": 10}}, {"branches": 8, "range_cm-1": [397, 483], "kinetic_energy_percent": {"F": 90}}, {"branches": 8, "range_cm-1": [491, 571], "kinetic_energy_percent": {"F": 91}}, {"branches": 4, "range_cm-1": [582, 628], "kinetic_energy_percent": {"F": 88, "Te": 12}}], "zero_point_energy_meV_per_atom": 47.8, "vibrational_free_energy_meV_per_atom": {"50 K": 47, "100 K": 44, "200 K": 28, "298 K": 3, "600 K": -112, "1000 K": -322}, "vibrational_entropy_J_per_K_mol_atoms": {"50 K": 3.5, "100 K": 9.7, "200 K": 20.2, "298 K": 28.1, "600 K": 44.1, "1000 K": 56.5}, "isochoric_heat_capacity_J_per_K_mol_atoms": {"50 K": 6.1, "100 K": 11.8, "200 K": 18.4, "298 K": 21.3, "600 K": 23.9, "1000 K": 24.5}, "isochoric_specific_heat_at_298_K_J_per_g_K": 0.475, "mean_on_site_force_constant_N_per_m": {"Ba": 90, "Te": 490, "F": 122}, "rms_displacement_along_one_axis_at_298_K_Å": {"Ba": 0.118, "Te": 0.115, "F": 0.154}, "rms_displacement_along_one_axis_at_0_K_Å": {"Ba": 0.04, "Te": 0.038, "F": 0.07}, "rms_displacement_by_axis_at_298_K_Å": {"Ba": {"a": 0.131, "b": 0.103, "c": 0.126}, "Te": {"a": 0.115, "b": 0.112, "c": 0.128}, "F": {"a": 0.164, "b": 0.142, "c": 0.164}}}, "structure": {"cell": {"a": 17.112, "b": 4.816, "c": 9.992, "beta": 111.54}, "sites": [["Ba", "4e", 0, 0.04, 0.25], ["Te", "8f", 0.1606, 0.452, 0.5642], ["F", "8f", 0.061, 0.2538, 0.555], ["F", "8f", 0.0737, 0.4389, 0.8695], ["F", "8f", 0.1094, 0.2747, 0.1522], ["F", "8f", 0.1676, 0.0968, 0.4625], ["F", "8f", 0.2024, 0.2612, 0.7485]], "relaxed_in": "r²SCAN+rVV10", "starting_structure": "a calculated one from the Materials Project"}, "ground_state": {"method": "r²SCAN+rVV10", "program": "dft", "energy_above_hull_meV_per_atom": 0, "magnetic_order": "none"}, "notes_on_the_results": {"notes": ["The zone's boundary is listed only where a wave doubles the cell. The softest mode there has 47% of its kinetic energy on Te, 30% on F and 23% on Ba. F moves furthest.", "The displacements are rough, since they rest on long waves that slide layers, chains or molecules past one another."]}, "run_times": {"this_property": ["r²SCAN+rVV10 single point, 179 runs: from 10 s (26 atoms, 48 k-points) to 49 s (52 atoms, 24 k-points) on 16 vCPUs, summing to 78 min.", "r²SCAN DFPT permittivity and Born charges with their ground state (26 atoms, 30 k-points, further k-points of its own for the field's response): 19 s on 16 vCPUs (AMD EPYC).", "phonopy, phonon spectrum and thermal properties from given force constants (26 atoms): 10 s on 4 vCPUs (AMD EPYC).", "phonopy, phonon density of states from given force constants (26 atoms): 5 s on 4 vCPUs (AMD EPYC).", "phonopy, phonon dispersion from given force constants (26 atoms): 2 s on 4 vCPUs (AMD EPYC).", "Together these used 21 vCPU-hours."]}}